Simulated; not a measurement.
{"formula": "Ti5CuSn3", "space_group": "P6_3/mcm", "property": "electric field gradients and quadrupole couplings", "method": {"name": "r²SCAN", "program": "dft", "known_error": "In our tests on 74 crystals, none a known magnet or with a U, 83 quadrupole couplings lay typically 10% from the measured ones, but small ones can be far off, and in four salts with nearly degenerate d orbitals Fe's Mössbauer splittings were mostly 1.6 to 3 times too large."}, "notes": ["The gradients are for atoms at rest. Vzz is the tensor's principal value of largest size. A coupling is the size of eQVzz/h, for the isotope's tabulated quadrupole moment Q (Stone, IAEA, INDC(NDS)-0833, 2021). A site's number counts its element's sites in the structure's order.", "Spin–orbit coupling is left out, which can move the gradients at and beside Sn. In our tests it moved some heavy elements' by next to nothing, and Bi's in Bi₂Se₃ by over half.", "The gradients are those of the magnetic state, whose order, uneven filling of the orbitals or slight distortion can give a site a gradient or an asymmetry that the structure's symmetry forbids. Where it makes a site's atoms differ, the largest is given. An NQR line leaves out the hyperfine field of that order, which would split it.", "The remaining notes are on the crystal's structure and ground state.", "r²SCAN can give a metal moments that are too large, or that the real one lacks, and can choose the wrong order."], "caution": "Some of these results are doubtful; see the notes after them.", "values": {"sites": {"Ti1": {"Vzz_1e21_V_per_m2": -1.88, "asymmetry": 0.0, "isotope": "49Ti", "quadrupole_coupling_size_MHz": 11.2, "highest_NQR_line_MHz": 2.41}, "Ti2": {"Vzz_1e21_V_per_m2": 0.8, "asymmetry": 0.11, "isotope": "49Ti", "quadrupole_coupling_size_MHz": 4.8, "highest_NQR_line_MHz": 1.03}, "Cu": {"Vzz_1e21_V_per_m2": -1.13, "asymmetry": 0.0, "Vzz_axis": "along c (towards a neighbouring Cu)", "isotope": "63Cu", "quadrupole_coupling_size_MHz": 6.02, "highest_NQR_line_MHz": 3.01}, "Sn": {"Vzz_1e21_V_per_m2": 8.51, "asymmetry": 0.85}}}, "structure": {"cell": {"a": 8.164, "c": 5.563}, "sites": [["Ti", "4d", "1/3", "2/3", 0], ["Ti", "6g", 0.2671, 0, 0.25], ["Cu", "2b", 0, 0, 0], ["Sn", "6g", 0.6168, 0, 0.25]], "relaxed_in": "r²SCAN", "starting_structure": "a calculated one from the Materials Project"}, "ground_state": {"method": "r²SCAN", "program": "dft", "energy_above_hull_meV_per_atom": 0, "magnetic_order": "ferromagnetic"}, "notes_on_the_results": {"notes": ["At Cu, a coarser mesh of k-points changes the gradient by 6%.", "By Löwdin's projections, Cu's d orbitals hold 9.67 electrons, and dxy + dx²−y² − (dxz + dyz)/2 − dz² is +0.02, with z along the axis of Vzz. These counts move charge from anions to cations, so they compare only between sites with like neighbours, and to about 0.03 electron. A positive imbalance makes Vzz more positive, but uneven p orbitals, which aren't counted, often outweigh it.", "At Ti1, Ti2 and Sn, a coarser mesh of k-points may change the gradient by up to a quarter, or by 0.04 × 10²¹ V/m² where it is small.", "Where the asymmetry is near 1, Vzz's sign and axis say little."]}, "run_times": {"this_property": ["r²SCAN single point with electric field gradients, 2 runs (18 atoms, spin-polarised): 2.2 min (768 k-points) and 7.4 min (324 k-points) on 16 vCPUs (AMD EPYC).", "r²SCAN single point (18 atoms, 360 k-points, spin-polarised): 95 s on 16 vCPUs (AMD EPYC).", "Together these used 3.0 vCPU-hours."]}}